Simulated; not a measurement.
{"formula": "Y5AgTe4", "space_group": "I4/m", "property": "electric field gradients and quadrupole couplings", "method": {"name": "r²SCAN+rVV10", "program": "dft", "known_error": "In our tests on 74 crystals, 83 quadrupole couplings of various elements lay typically 10% from the measured ones, and within 25% four times in five, though small ones can be far off."}, "notes": ["The gradients are for atoms at rest. Vzz is the tensor's principal value of largest size. A site's number counts its element's sites in the structure's order.", "Spin–orbit coupling is left out, which can move the gradients at and beside Te. In our tests it moved some heavy elements' by next to nothing, and Bi's in Bi₂Se₃ by over half."], "caution": "Some of these results are doubtful; see the notes after them.", "values": {"sites": {"Ag": {"Vzz_1e21_V_per_m2": -9.1, "asymmetry": 0.0, "Vzz_axis": "along c (towards a neighbouring Y)"}, "Y1": {"Vzz_1e21_V_per_m2": -7.16, "asymmetry": 0.0}, "Y2": {"Vzz_1e21_V_per_m2": -2.9, "asymmetry": 0.08}, "Te": {"Vzz_1e21_V_per_m2": -3.77, "asymmetry": 0.97}}}, "structure": {"cell": {"a": 9.637, "c": 6.136}, "sites": [["Ag", "2a", 0, 0, 0], ["Y", "2b", 0, 0, 0.5], ["Y", "8h", 0.0985, 0.2833, 0], ["Te", "8h", 0.1945, 0.5923, 0]], "relaxed_in": "r²SCAN+rVV10", "starting_structure": "a calculated one from the Alexandria database"}, "ground_state": {"method": "r²SCAN+rVV10", "program": "dft", "energy_above_hull_meV_per_atom": 21, "magnetic_order": "none"}, "notes_on_the_results": {"notes": ["By Löwdin's projections, Ag's d orbitals hold 9.69 electrons, and dxy + dx²−y² − (dxz + dyz)/2 − dz² is −0.03, with z along the axis of Vzz. These counts move charge from anions to cations, so they compare only between sites with like neighbours, and to about 0.03 electron. A positive imbalance makes Vzz more positive, but uneven p orbitals, which aren't counted, often outweigh it.", "At Y1, Y2 and Te, a coarser mesh of k-points may change the gradient by up to a quarter, or by 0.04 × 10²¹ V/m² where it is small.", "Where the asymmetry is near 1, Vzz's sign and axis say little."]}, "run_times": {"this_property": ["r²SCAN+rVV10 single point with electric field gradients, 2 runs (10 atoms): 17 s (768 k-points) and 23 s (1,440 k-points) on 16 vCPUs (AMD EPYC).", "r²SCAN+rVV10 single point (10 atoms, 320 k-points): 17 s on 16 vCPUs (AMD EPYC).", "Together these used 15 vCPU-minutes."]}}